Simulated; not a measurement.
{"formula": "Ca6Sn2NF", "space_group": "Fm-3m", "property": "Seebeck coefficient against doping and temperature", "of": {"carriers": "holes"}, "method": {"name": "Boltzmann equation at a constant relaxation time, on HSE06's bands with spin–orbit coupling, as our own script fitted them to its levels and r²SCAN's", "program": "The DFT code and BoltzTraP2 26.3.1", "known_error": "In our tests on 16 doped crystals with gaps under 1 eV in r²SCAN, it missed 66 measured coefficients by 20 μV/K in the median, and nine in ten by under 70."}, "notes": ["BoltzTraP2 interpolated the bands from 66 k-points that symmetry leaves distinct, and misses further points near the edges by about 2 meV.", "Each mass is that of one parabolic band with as many holes and the same conductivity or Seebeck coefficient. Those are of the holes alone, and count the undoped crystal's own among them.", "While one sign of carrier conducts, the coefficient depends on how the relaxation time changes with energy, and not on its length. The second set of values has scattering in proportion to the density of states, which in doped crystals missed measurements by more, nearly always falling short, and sometimes had the wrong sign.", "Doping only moves the Fermi level in the static crystal's bands, which is crude at 10²¹ per cm³. Phonon drag and polarons are left out, and whether the crystal can be so doped or so heated isn't calculated.", "The remaining notes are on the crystal's structure and ground state.", "With spin–orbit coupling a gap in r²SCAN is usually too narrow, so it needn't be nearer the real one than the gap without."], "caution": "Some of these results are doubtful; see the notes after them.", "values": {"net_doping_per_cm3": [1e+18, 1e+19, 1e+20, 1e+21], "seebeck_coefficient_microvolt_per_K": {"300 K": [337, 159, 58, null], "600 K": [431, 258, 114, null], "900 K": [147, 314, 168, 86]}, "seebeck_coefficient_with_scattering_by_density_of_states_microvolt_per_K": {"300 K": [273, 101, 16, null], "600 K": [356, 180, 40, null], "900 K": [114, 223, 73, -11]}, "conductivity_over_relaxation_time_1e18_per_ohm_m_s": {"300 K": [0.18, 1.6, 12, null], "600 K": [0.15, 1.4, 11, null], "900 K": [0.32, 1.2, 9.8, 58]}, "undoped_seebeck_coefficient_microvolt_per_K": {"300 K": -18, "600 K": -10, "900 K": -6}, "undoped_seebeck_coefficient_with_scattering_by_density_of_states_microvolt_per_K": {"300 K": 54, "600 K": 15, "900 K": -5}, "undoped_conductivity_over_relaxation_time_1e18_per_ohm_m_s": {"300 K": 8.6e-05, "600 K": 0.032, "900 K": 0.3}, "undoped_carriers_of_each_sign_per_cm3": {"300 K": 230000000000000.0, "600 K": 1.1e+17, "900 K": 1.2e+18}, "fermi_level_below_the_valence_band_top_eV": {"300 K": [-0.04, 0.04, 0.19, null], "600 K": [-0.14, -0.01, 0.17, null], "900 K": [-0.22, -0.09, 0.13, 0.47]}, "conductivity_mass_in_electron_masses": {"300 K": [0.16, 0.17, 0.24, null], "600 K": [0.2, 0.2, 0.26, null], "900 K": [0.24, 0.24, 0.29, 0.49]}, "seebeck_mass_in_electron_masses": {"300 K": [0.29, 0.31, 0.43, null], "600 K": [0.35, 0.36, 0.46, null], "900 K": [0.43, 0.43, 0.52, 1.0]}, "highest_power_factor_over_relaxation_time_1e10_W_per_m_K2_s": {"300 K": 4.5, "600 K": 20, "900 K": 42}, "doping_at_that_power_factor_per_cm3": {"300 K": 9e+20, "600 K": 1e+21, "900 K": 1e+21}, "seebeck_coefficient_at_that_power_factor_microvolt_per_K": {"300 K": 28, "600 K": 58, "900 K": 86}, "with_a_coefficient_of_at_least_100_microvolt_per_K": {"highest_power_factor_over_relaxation_time_1e10_W_per_m_K2_s": {"300 K": 4.3, "600 K": 14, "900 K": 36}, "doping_at_that_power_factor_per_cm3": {"300 K": 2e+19, "600 K": 1e+20, "900 K": 5e+20}, "seebeck_coefficient_at_that_power_factor_microvolt_per_K": {"300 K": 127, "600 K": 100, "900 K": 100}}, "gap_of_these_bands_eV": 0.51}, "structure": {"cell": {"a": 9.78}, "sites": [["Ca", "24e", 0.241, 0, 0], ["Sn", "8c", 0.25, 0.25, 0.25], ["N", "4a", 0, 0, 0], ["F", "4b", 0.5, 0.5, 0.5]], "relaxed_in": "r²SCAN", "starting_structure": "a calculated one from the Materials Project"}, "ground_state": {"method": "r²SCAN", "program": "dft", "energy_above_hull_meV_per_atom": 0, "magnetic_order": "none"}, "notes_on_the_results": {"notes": ["The bands are r²SCAN's, corrected by a fit to HSE06's own levels at 41 k-points. Near the edges the fit misses a point that is left out of it by about 3 meV, on average.", "The bands have a gap of 0.51 eV, against a gap of 0.27 eV in r²SCAN with spin–orbit coupling. HSE06 was made self-consistent on a thin k-mesh, which can widen a narrow gap by about 0.05 eV.", "Within 0.3 eV of their top, the valence bands have maxima at Γ (one valley, shared by 2 bands).", "The undoped crystal's own electrons and holes change the coefficient by 10 μV/K or more up to 10¹⁸ per cm³ at 600 K and up to 10¹⁹ at 900 K, and the second set's often at heavier doping and lower temperature too. Those values hang on the gap, and on giving electrons and holes the same relaxation time.", "The undoped values hang on the gap, and the coefficient above all on the assumption that electrons and holes have the same relaxation time. At 300 and 600 K the two sets disagree even in its sign, so the bands alone don't settle it. At 300 K they hold only for a perfect crystal, since a real one's defects can outnumber so few carriers.", "A null Seebeck coefficient at one doping is where the Fermi level would lie over 0.5 eV beyond the gap, which wasn't calculated.", "The highest power factor is sought among the dopings of 10¹⁷ to 10²¹ per cm³ that give the coefficient the carriers' own sign, and leave the Fermi level within 0.5 eV of the gap. At 300, 600 and 900 K it is still rising at one of those limits. At 300, 600 and 900 K its coefficient is under 100 μV/K in size, so the carriers' own conduction of heat would leave a poor thermoelectric.", "The remaining notes are on the crystal's structure and ground state.", "In r²SCAN, a gap as narrow as this crystal's is often half the real one, or less."]}, "run_times": {"this_property": ["r²SCAN+SOC single point with band energies, 4 runs (10 atoms, 5×5×5 k-mesh): from 9 s (bands at 14 k-points) to 18 s (bands at 35 k-points) on 16 vCPUs, summing to 47 s.", "r²SCAN+SOC single point with band energies (10 atoms, 5×5×5 k-mesh, bands at 3 k-points): 10 s on 4 vCPUs (AMD EPYC).", "Gaussian-process model of a hybrid's correction to the bands, 3 runs: 1 s each on 4 vCPUs (AMD EPYC), summing to 3 s.", "HSE06+SOC single point with band energies, 2 runs (10 atoms, 16 k-points, light settings): 50 s (bands at 17 k-points) and 73 s (bands at 21 k-points) on 16 vCPUs (AMD EPYC).", "BoltzTraP2, band interpolation and Boltzmann transport (10 atoms, 8 bands, 66 irreducible k-points): 6 s on 4 vCPUs (AMD EPYC).", "BoltzTraP2, band interpolation and search for valleys (10 atoms, 8 bands, 66 irreducible k-points): 5 s on 4 vCPUs (AMD EPYC).", "Together these used 47 vCPU-minutes."]}}